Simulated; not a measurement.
{"formula": "BaSi2O5", "space_group": "Pnma", "property": "phonon spectrum", "method": {"name": "harmonic phonons by finite displacements in r²SCAN", "program": "The DFT code for the forces and phonopy 4.13 for the interpolation, with our own scripts for the force constants and sums", "known_error": "In our tests of r²SCAN on insulators without moments, the highest optical frequency at Γ, without any longitudinal shift, was typically 1.3% from the measured one (91 crystals) and the entropy at 298 K 1.2% (62), with nine in ten within about 6 and 4%, but one soft polar mode was 30% too low."}, "notes": ["The force constants are from frozen waves at 8 distinct wavevectors, on a superlattice that is at least 10 Å across.", "The LO–TO splitting is from Born charges and ε∞ found by perturbation theory with r²SCAN.", "The optical frequencies at Γ are without the shift of the longitudinal modes.", "The sums over the modes are given whether or not the crystal survives to each temperature, and leave out anharmonicity and thermal expansion.", "An instability between the calculated wavevectors could be missed, as could a weak one to a uniform strain.", "The Debye temperature is that of a Debye spectrum with the same mean frequency, and can lie far from the usual one, which rests on the sound waves.", "The dispersion's lines are in the reciprocal axes of the conventional cell, and run from Γ up to the wave that doubles the primitive cell. A point with * is interpolated, which is least sure for the lowest branches, and can make a real mode imaginary. At ζ = 0 the longitudinal modes have their shift for that direction. Only the lowest and the highest modes are listed, and … stands for the rest.", "Wavevectors q are in the reciprocal axes of the conventional cell.", "The remaining notes are on the crystal's structure and ground state.", "A crystal with this formula and space group has been made, but this one began from another, predicted structure, and needn't have the same arrangement of atoms.", "The gap in r²SCAN is typically 20 to 30% too narrow, by our tests."], "caution": "The crystal's structure or ground state is in some doubt; see the notes after the results.", "structure": {"cell": {"a": 5.115, "b": 7.469, "c": 13.249}, "sites": [["Ba", "4c", 0.1933, 0.25, 0.038], ["Si", "8d", 0.1892, 0.0391, 0.3019], ["O", "4c", 0.1532, 0.25, 0.2696], ["O", "8d", 0.1041, 0.0425, 0.7187], ["O", "8d", 0.2186, 0.5205, 0.9154]], "relaxed_in": "r²SCAN", "starting_structure": "a calculated one from the Alexandria database"}, "values": {"has_imaginary_modes": false, "highest_frequency_cm-1": 1137, "optical_frequencies_at_gamma_cm-1": [33, 48, 55, 61, 64, 66, 70, 72, 80, 85, 86, 95, 111, 115, 117, 119, 129, 132, 144, 148, 153, 158, 160, 162, 166, 170, 214, 226, 235, 245, 251, 257, 265, 284, 287, 302, 313, 316, 320, 329, 337, 379, 380, 395, 399, 408, 410, 410, 416, 421, 425, 427, 431, 458, 459, 504, 506, 514, 517, 552, 554, 563, 563, 643, 646, 661, 663, 802, 803, 819, 822, 822, 828, 936, 936, 938, 938, 941, 941, 976, 978, 983, 988, 1025, 1034, 1035, 1061, 1071, 1075, 1076, 1077, 1086, 1130], "highest_longitudinal_frequency_at_gamma_cm-1": 1137, "frequencies_at_zone_boundary_cm-1": {"q = (0, 1/2, 0)": [22, 22, 50, 50, 56, 56, 62, 62, 75, 75, 87, 87, 91, 91, 92, 92, 109, 109, 115, 115, 140, 140, 148, 148, 161, 161, 168, 168, 188, 188, 241, 241, 246, 246, 262, 262, 282, 282, 294, 294, 319, 319, 351, 351, 401, 401, 407, 407, 409, 409, 422, 422, 425, 425, 427, 427, 454, 454, 510, 510, 513, 513, 548, 548, 560, 560, 637, 637, 708, 708, 806, 806, 806, 806, 821, 821, 938, 938, 939, 939, 940, 940, 975, 975, 988, 988, 1044, 1044, 1045, 1045, 1061, 1061, 1091, 1091, 1119, 1119], "q = (0, 1/2, 1/2)": [26, 26, 40, 40, 52, 52, 66, 66, 75, 75, 86, 86, 92, 92, 100, 100, 106, 106, 117, 117, 139, 139, 143, 143, 161, 161, 173, 173, 179, 179, 246, 246, 251, 251, 258, 258, 283, 283, 292, 292, 324, 324, 341, 341, 400, 400, 408, 408, 412, 412, 421, 421, 425, 425, 427, 427, 454, 454, 511, 511, 513, 513, 548, 548, 560, 560, 637, 637, 706, 706, 804, 804, 807, 807, 822, 822, 938, 938, 939, 939, 940, 940, 975, 975, 991, 991, 1029, 1029, 1061, 1061, 1065, 1065, 1085, 1085, 1120, 1120], "q = (0, 0, 1/2)": [27, 27, 31, 31, 52, 52, 58, 58, 61, 61, 78, 78, 90, 90, 91, 91, 122, 122, 130, 130, 142, 142, 149, 149, 159, 159, 164, 164, 205, 205, 233, 233, 254, 254, 255, 255, 285, 285, 310, 310, 318, 318, 334, 334, 380, 380, 397, 397, 410, 410, 411, 411, 424, 424, 430, 430, 458, 458, 505, 505, 518, 518, 553, 553, 563, 563, 646, 646, 662, 662, 802, 802, 820, 820, 828, 828, 936, 936, 938, 938, 941, 941, 978, 978, 985, 985, 1029, 1029, 1066, 1066, 1076, 1076, 1081, 1081, 1134, 1134], "q = (1/2, 0, 1/2)": [34, 34, 48, 48, 66, 66, 69, 69, 77, 77, 79, 79, 100, 100, 104, 104, 108, 108, 136, 136, 156, 156, 162, 162, 162, 162, 178, 178, 274, 274, 277, 277, 287, 287, 288, 288, 292, 292, 317, 317, 329, 329, 329, 329, 362, 362, 365, 365, 384, 384, 384, 384, 469, 469, 470, 470, 470, 470, 470, 470, 490, 490, 495, 495, 635, 635, 636, 636, 712, 712, 712, 712, 785, 785, 786, 786, 954, 954, 954, 954, 1019, 1019, 1021, 1021, 1022, 1022, 1023, 1023, 1049, 1049, 1067, 1067, 1068, 1068, 1075, 1075], "q = (1/2, 0, 0)": [37, 37, 43, 43, 54, 54, 72, 72, 75, 75, 82, 82, 94, 94, 110, 110, 117, 117, 133, 133, 155, 155, 159, 159, 162, 162, 180, 180, 272, 272, 279, 279, 288, 288, 288, 288, 292, 292, 316, 316, 328, 328, 331, 331, 362, 362, 365, 365, 383, 383, 385, 385, 468, 468, 470, 470, 470, 470, 470, 470, 490, 490, 495, 495, 634, 634, 638, 638, 712, 712, 713, 713, 785, 785, 786, 786, 953, 953, 954, 954, 1019, 1019, 1019, 1019, 1023, 1023, 1024, 1024, 1048, 1048, 1067, 1067, 1068, 1068, 1075, 1075], "q = (1/2, 1/2, 0)": [42, 42, 42, 42, 67, 67, 67, 67, 77, 77, 77, 77, 99, 99, 99, 99, 125, 125, 125, 125, 159, 159, 159, 159, 176, 176, 176, 176, 265, 265, 265, 265, 287, 287, 287, 287, 304, 304, 304, 304, 340, 340, 340, 340, 358, 358, 358, 358, 395, 395, 395, 395, 464, 464, 464, 464, 482, 482, 482, 482, 488, 488, 488, 488, 630, 630, 630, 630, 734, 734, 734, 734, 764, 764, 764, 764, 956, 956, 956, 956, 1009, 1009, 1009, 1009, 1029, 1029, 1029, 1029, 1049, 1049, 1049, 1049, 1084, 1084, 1084, 1084], "q = (1/2, 1/2, 1/2)": [44, 44, 44, 44, 65, 65, 65, 65, 78, 78, 78, 78, 102, 102, 102, 102, 122, 122, 122, 122, 162, 162, 162, 162, 174, 174, 174, 174, 265, 265, 265, 265, 287, 287, 287, 287, 304, 304, 304, 304, 340, 340, 340, 340, 358, 358, 358, 358, 395, 395, 395, 395, 464, 464, 464, 464, 481, 481, 481, 481, 489, 489, 489, 489, 630, 630, 630, 630, 734, 734, 734, 734, 764, 764, 764, 764, 956, 956, 956, 956, 1008, 1008, 1008, 1008, 1030, 1030, 1030, 1030, 1049, 1049, 1049, 1049, 1084, 1084, 1084, 1084]}, "dispersion_cm-1": {"(ζ, 0, 0)": {"ζ = 0": [0, 0, 0, 33, 48, 55, 61, 64, 67, 70, 80, 85, 86, 88, 95, 111, 117, "…", 1075, 1076, 1077, 1109, 1130], "ζ = 1/4*": [27, 30, 33, 49, 56, 58, 67, 70, 78, 79, 83, 88, 89, 101, 104, "…", 1069, 1071, 1071, 1073, 1091, 1098], "ζ = 1/2": [37, 37, 43, 43, 54, 54, 72, 72, 75, 75, 82, 82, 94, 94, 110, 110, 117, 117, 133, 133, 155, 155, 159, 159, 162, 162, 180, 180, 272, 272, "…", 1024, 1024, 1048, 1048, 1067, 1067, 1068, 1068, 1075, 1075]}, "(0, ζ, 0)": {"ζ = 0": [0, 0, 0, 33, 48, 55, 61, 64, 67, 70, 72, 80, 85, 86, 104, 111, 115, "…", 1076, 1077, 1086, 1125, 1130], "ζ = 1/4*": [8, 30, 36, 43, 45, 53, 67, 67, 69, 72, 73, 79, 85, 91, 101, 107, "…", 1070, 1077, 1101, 1114, 1125], "ζ = 1/2": [22, 22, 50, 50, 56, 56, 62, 62, 75, 75, 87, 87, 91, 91, 92, 92, 109, 109, 115, 115, 140, 140, 148, 148, 161, 161, 168, 168, 188, 188, "…", 1044, 1044, 1045, 1045, 1061, 1061, 1091, 1091, 1119, 1119]}, "(0, 0, ζ)": {"ζ = 0": [0, 0, 0, 33, 48, 55, 61, 64, 67, 70, 72, 80, 85, 86, 95, 111, 115, "…", 1076, 1077, 1086, 1130, 1137], "ζ = 1/4*": [14, 17, 26, 33, 44, 57, 60, 62, 63, 68, 73, 83, 85, 87, 94, "…", 1077, 1077, 1084, 1131, 1136], "ζ = 1/2": [27, 27, 31, 31, 52, 52, 58, 58, 61, 61, 78, 78, 90, 90, 91, 91, 122, 122, 130, 130, 142, 142, 149, 149, 159, 159, 164, 164, 205, 205, "…", 1029, 1029, 1066, 1066, 1076, 1076, 1081, 1081, 1134, 1134]}}, "density_of_states": {"bin_width_cm-1": 100, "percent_of_modes": [15, 15, 11, 10, 13, 5, 4, 5, 2, 7, 12, 1]}, "mean_frequency_cm-1": 472, "mean_frequency_by_element_cm-1": {"Ba": 87, "Si": 592, "O": 501}, "debye_temperature_of_the_mean_frequency_K": 906, "widest_gap_cm-1": 106, "branch_groups": [{"branches": 64, "range_cm-1": [0, 554], "kinetic_energy_percent": {"O": 63, "Ba": 19, "Si": 19}}, {"branches": 4, "range_cm-1": [560, 649], "kinetic_energy_percent": {"O": 57, "Si": 43}}, {"branches": 8, "range_cm-1": [661, 829], "kinetic_energy_percent": {"Si": 54, "O": 46}}, {"branches": 20, "range_cm-1": [935, 1137], "kinetic_energy_percent": {"O": 70, "Si": 30}}], "zero_point_energy_meV_per_atom": 87.8, "vibrational_free_energy_meV_per_atom": {"50 K": 87, "100 K": 85, "200 K": 75, "298 K": 58, "600 K": -25, "1000 K": -187}, "vibrational_entropy_J_per_K_mol_atoms": {"50 K": 2.5, "100 K": 6.4, "200 K": 13.5, "298 K": 19.3, "600 K": 32.8, "1000 K": 44.4}, "isochoric_heat_capacity_J_per_K_mol_atoms": {"50 K": 4.0, "100 K": 7.6, "200 K": 12.9, "298 K": 16.4, "600 K": 21.6, "1000 K": 23.6}, "isochoric_specific_heat_at_298_K_J_per_g_K": 0.481, "mean_on_site_force_constant_N_per_m": {"Ba": 84, "Si": 759, "O": 340}, "rms_displacement_along_one_axis_at_298_K_Å": {"Ba": 0.122, "Si": 0.1, "O": 0.131}, "rms_displacement_along_one_axis_at_0_K_Å": {"Ba": 0.043, "Si": 0.045, "O": 0.064}, "rms_displacement_by_axis_at_298_K_Å": {"Ba": {"a": 0.138, "b": 0.122, "c": 0.105}, "Si": {"a": 0.09, "b": 0.101, "c": 0.107}, "O": {"a": 0.126, "b": 0.127, "c": 0.14}}}, "measured": ["Measured: heat capacity 134.2 J/(mol K) (298 K).", "Measured: heat capacity 16.77 J/(K·mol of atoms) (298 K).", "Measured: heat capacity 133.8 J/(mol K) (296.43 K).", "Measured: standard entropy 154 J/(mol K) (298 K).", "Measured: standard entropy 153.1 J/(mol K) (298 K).", "Measured: standard entropy 36.8 cal/(mol K) (298 K)."], "ground_state": {"method": "r²SCAN", "program": "dft", "energy_above_hull_meV_per_atom": 94, "magnetic_order": "none"}, "notes_on_the_results": {"notes": ["The zone's boundary is listed only where a wave doubles the cell. The softest mode there has 50% of its kinetic energy on Ba, 30% on O and 21% on Si, and moves the atoms mostly along a.", "The remaining notes are on the crystal's structure and ground state.", "The crystal lies 94 meV per atom above another structure of this formula, a measured one (COD 9000082) in space group Pnma too but with its atoms arranged differently."]}, "run_times": {"this_property": ["r²SCAN single point (32 atoms, 32 k-points): 31 s on 4 vCPUs (AMD EPYC).", "r²SCAN single point, 113 runs: from 11 s (32 atoms, 32 k-points) to 36 s (64 atoms, 16 k-points) on 16 vCPUs (AMD EPYC), summing to 45 min.", "r²SCAN DFPT permittivity and Born charges with their ground state (32 atoms, 24 k-points, further k-points of its own for the field's response): 27 s on 16 vCPUs (AMD EPYC).", "phonopy, phonon spectrum and thermal properties from given force constants (32 atoms): 12 s on 4 vCPUs (Intel Xeon).", "phonopy, phonon density of states from given force constants (32 atoms): 3 s on 4 vCPUs (Intel Xeon).", "phonopy, phonon dispersion from given force constants (32 atoms): 2 s on 4 vCPUs (Intel Xeon).", "Together these used 12 vCPU-hours."]}}